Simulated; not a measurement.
{"material": "P6₃/mmc Sm(0001) on P6₃/mmc Ti₃Al(0001)", "family": "joints between two conductors", "design": {"substrate": "Ti3Al", "film": "Sm", "fit": 1}, "method": "One abrupt interface between two stoichiometric slabs in vacuum, at 0 K, with the film strained to the substrate. Indices are on the axes of each space group's standard setting. Each crystal was relaxed beforehand in r²SCAN+rVV10 in VASP. The learned potential PET-MAD ranked its faces and endings, and with D3 chose the arrangement, and but for magnetic metals and some other magnets set the film's thinning and inner displacements and each slab's far face, which DFT holds as they are. r²SCAN+rVV10 in our DFT code (PAW, 480 eV, dipole correction) relaxed up to 6 Å on each side of the interface, and the same atoms of each slab alone, for up to three pairs of endings. The values are those of the pair with the highest work of separation less the cost of its two cuts, which is the potential's less what the bare slabs gain in DFT.", "check_against_measurements": {"summary": "The works were compared with published values for 30 pairs. The 6 pairs of solid elements, whose values rest on estimated surface energies, were 0.27 J/m² off (root mean square), but the 24 of a metal on a carbide, nitride or boride, mostly measured as liquid drops and then raised by 28% (the median by which the solid metals' calculated surface energies exceed their liquids' measured surface tensions), were 1.3 J/m² too high on average, and their differences hardly beat predicting none (1.15 against 1.26 J/m²). The work functions of 41 faces, nearly all of elements, were 0.31 eV off, and 0.11 eV too low on average. Works between other compounds, and the distance, are unchecked. About a fifth of the library was added after this comparison: most of its magnets, ordered alloys and semimetals, every crystal of over 24 atoms, and those with Pr, Nd or a noble gas.", "properties": {"work of separation": {"bar": "missed, with an error in a change of 1.18 J/m², against a bar of 0.45 and 1.44 for predicting no change", "least_change_taken_as_resolved": "1.45 J/m²"}, "contact potential": {"bar": "missed, with an error in a change of 0.41 eV, against a bar of 0.30 and 0.82 for predicting no change", "least_change_taken_as_resolved": "0.45 eV"}}}, "known_limit": "Where our DFT code holds a lanthanide's 4f shell in the core, it uses pslibrary's PAW files with an added f projector. That projector was set by agreement with VASP, so a repeat in VASP isn't wholly independent.", "warnings": ["The 4f electrons of Sm are held in the core, as for a trivalent atom, by pslibrary's PAW files with an added f projector that was set by agreement with VASP.", "Nothing tests how far the two crystals would react in time, or whether this interface could be grown. Other faces, endings or oxygen contents can give very different values."], "substrate": {"formula": "Ti3Al", "space_group": "P6_3/mmc", "lattice_lengths_A": [5.74, 5.74, 4.624], "face": "(0001)", "cells_in_the_ending": 1, "outer_planes_before_relaxing": "Ti₃Al, Ti₃Al at 2.3 Å", "on_the_relaxed_bare_face": "each element's outermost atom lies at a depth of 0.0 Å for Al and 0.1 Å for Ti", "bare_work_function_eV": 4.35}, "film": {"formula": "Sm", "space_group": "P6_3/mmc", "lattice_lengths_A": [3.631, 3.631, 11.685], "face": "(0001)", "cells_in_the_ending": 1, "outer_planes_before_relaxing": "Sm, Sm at 2.9 Å", "note": "The lattice lengths are the unstrained crystal's, and the bare levels the strained film's.", "bare_work_function_eV": 3.29}, "fit": "7 cells of Sm(0001) on 3 of Ti₃Al(0001), with [5-4-10] along [1-100], in 85.6 Å² and 88 atoms; the film is strained by +3.5% and +3.5% in the plane and −2.1% along its normal", "values": {"work_of_separation_J_per_m2": 2.9, "shortest_distance_across_A": 2.91, "contact_potential_eV": -1.05}, "standard_errors": {}, "definitions": {"work_of_separation_J_per_m2": "The energy to part the interface into two relaxed slabs, with the film still strained.", "shortest_distance_across_A": "The shortest distance between an atom of the substrate and one of the film.", "contact_potential_eV": "The film's work function less the substrate's, on the bare faces that join."}, "search": ["the learned potential PET-MAD, with D3's dispersion, relaxed 32 placings, and has a work of separation of 2.91 J/m² for this one", "Ti₃Al ends, before relaxing and in one cell of its face, in Ti₃Al, Ti₃Al at 2.3 Å", "Sm ends, before relaxing and in one cell of its face, in Sm, Sm at 2.9 Å", "the potential has no spin, and was given Y in place of Sm"], "other_endings": [], "bonding": "shortest distance across 2.91 Å (Sm–Al, the film's atom first); contacts within 1.17 times their covalent radii and 0.7 Å of both atoms' shortest: Sm–Al 8.2 per nm² at 2.91–3.40 Å, Sm–Ti 14.0 per nm² at 2.95–3.31 Å", "structure": {"cell_A": [[0.0, 9.943, 0.0], [-8.611, -4.971, 0.0], [0.0, 0.0, 33.6]], "symbols": "Ti Ti Ti Al Ti Ti Ti Al Ti Ti Ti Al Ti Ti Ti Al Ti Ti Ti Al Ti Ti Ti Al Ti Ti Ti Al Ti Ti Ti Al Ti Ti Ti Al Ti Ti Ti Al Ti Ti Ti Al Ti Ti Ti Al Ti Ti Ti Al Ti Ti Ti Al Ti Ti Ti Al Sm Sm Sm Sm Sm Sm Sm Sm Sm Sm Sm Sm Sm Sm Sm Sm Sm Sm Sm Sm Sm Sm Sm Sm Sm Sm Sm Sm", "substrate_atoms": 60, "positions_from_the_learned_potential_A": [[-4.22, 0.87, 6.71], [-2.87, 3.21, 6.71], [-1.53, 0.88, 6.7], [-5.74, 3.31, 6.6], [-4.32, 4.13, 8.93], [-5.74, 1.68, 8.93], [-7.15, 4.13, 8.93], [-2.87, 1.66, 8.99], [-4.28, 0.85, 11.27], [-2.87, 3.28, 11.27], [-1.46, 0.85, 11.27], [-5.74, 3.31, 11.27], [-4.34, 4.15, 13.61], [-5.71, 1.7, 13.61], [-7.15, 4.11, 13.61], [-2.87, 1.66, 13.57], [-4.28, 0.86, 15.9], [-2.86, 3.36, 15.77], [-1.51, 0.96, 15.93], [-5.73, 3.31, 16.0], [-7.09, 5.85, 6.71], [-5.74, -1.76, 6.71], [-4.4, 5.85, 6.7], [-0.0, 3.31, 6.6], [-7.2, -0.84, 8.93], [-8.61, -3.29, 8.93], [-1.41, 4.13, 8.93], [-5.74, -3.31, 8.99], [-7.15, 5.82, 11.27], [-5.74, -1.69, 11.27], [-4.34, 5.82, 11.27], [-0.0, 3.31, 11.27], [-7.16, -0.85, 13.55], [-0.03, 1.65, 13.56], [-1.42, 4.17, 13.54], [-5.74, 6.62, 13.57], [-7.23, -4.14, 15.8], [-5.82, -1.79, 15.89], [-4.35, 5.81, 15.89], [-0.01, 3.33, 15.67], [-1.35, 5.85, 6.71], [-0.0, 8.18, 6.71], [-7.27, 0.88, 6.7], [-2.87, 8.28, 6.6], [-1.45, 9.1, 8.93], [-2.87, 6.66, 8.93], [-4.28, -0.84, 8.93], [-8.61, 1.66, 8.99], [-1.41, 5.82, 11.27], [-8.61, 3.28, 11.27], [-7.21, 0.85, 11.27], [-2.87, 8.29, 11.27], [-1.47, -0.84, 13.65], [-2.86, 6.67, 13.64], [-4.28, -0.86, 13.65], [-8.6, 1.67, 13.55], [-1.31, 5.82, 15.84], [-8.57, 3.25, 15.89], [-7.15, 0.79, 15.74], [-2.86, 8.28, 16.04], [-6.86, -0.33, 27.0], [-7.28, 1.8, 24.27], [-5.24, 1.11, 21.39], [-7.29, 1.76, 18.54], [-3.17, 0.38, 27.0], [-3.59, 2.51, 24.27], [-1.54, 1.8, 21.4], [-3.55, 2.52, 18.54], [-4.4, 6.78, 27.0], [-4.82, -1.04, 24.27], [-2.78, 8.19, 21.42], [-4.76, -1.01, 18.61], [-8.09, -3.88, 27.0], [-8.51, -1.75, 24.27], [-6.47, -2.45, 21.41], [-8.51, -1.78, 18.54], [-0.71, 7.49, 27.0], [-1.13, -0.33, 24.27], [-7.69, 3.93, 21.39], [-1.16, -0.43, 18.61], [-1.94, 3.93, 27.0], [-2.36, 6.06, 24.27], [-0.32, 5.34, 21.39], [-2.42, 6.12, 18.59], [-5.63, 3.22, 27.0], [-6.05, 5.35, 24.27], [-4.01, 4.64, 21.39], [-6.09, 5.38, 18.55]], "relaxed_positions_A": [[-4.22, 0.87, 6.71], [-2.87, 3.21, 6.71], [-1.53, 0.88, 6.7], [-5.74, 3.31, 6.6], [-4.32, 4.13, 8.93], [-5.74, 1.68, 8.93], [-7.15, 4.13, 8.93], [-2.87, 1.66, 8.99], [-4.28, 0.85, 11.27], [-2.87, 3.28, 11.27], [-1.46, 0.85, 11.27], [-5.74, 3.31, 11.27], [-4.34, 4.14, 13.61], [-5.71, 1.69, 13.6], [-7.15, 4.1, 13.61], [-2.87, 1.66, 13.57], [-4.28, 0.87, 15.89], [-2.85, 3.35, 15.79], [-1.5, 0.92, 15.86], [-5.73, 3.3, 15.99], [-7.09, 5.85, 6.71], [-5.74, -1.76, 6.71], [-4.4, 5.85, 6.7], [-0.0, 3.31, 6.6], [-7.2, -0.84, 8.93], [-8.61, -3.29, 8.93], [-1.41, 4.13, 8.93], [-5.74, -3.31, 8.99], [-7.15, 5.82, 11.27], [-5.74, -1.69, 11.27], [-4.34, 5.82, 11.27], [0.0, 3.31, 11.27], [-7.16, -0.87, 13.55], [-0.03, 1.66, 13.55], [-1.41, 4.17, 13.55], [-5.74, 6.62, 13.57], [-7.22, -4.16, 15.8], [-5.8, -1.78, 15.87], [-4.34, 5.78, 15.88], [-0.0, 3.31, 15.7], [-1.35, 5.85, 6.71], [-0.0, 8.18, 6.71], [-7.27, 0.88, 6.7], [-2.87, 8.28, 6.6], [-1.45, 9.1, 8.93], [-2.87, 6.66, 8.93], [-4.28, -0.84, 8.93], [-8.61, 1.66, 8.99], [-1.41, 5.82, 11.27], [-8.61, 3.28, 11.27], [-7.21, 0.85, 11.27], [-2.87, 8.29, 11.27], [-1.47, -0.84, 13.63], [-2.85, 6.66, 13.63], [-4.28, -0.87, 13.64], [-8.6, 1.66, 13.56], [-1.3, 5.81, 15.85], [-8.56, 3.26, 15.88], [-7.13, 0.78, 15.78], [-2.86, 8.27, 16.01], [-6.89, -0.29, 27.02], [-7.31, 1.84, 24.29], [-5.3, 1.12, 21.41], [-7.38, 1.82, 18.54], [-3.2, 0.42, 27.02], [-3.62, 2.55, 24.29], [-1.6, 1.82, 21.42], [-3.6, 2.56, 18.53], [-4.43, 6.81, 27.02], [-4.85, -1.0, 24.29], [-2.81, 8.22, 21.4], [-4.82, -0.94, 18.59], [-8.12, -3.84, 27.02], [-8.54, -1.71, 24.29], [-6.48, -2.42, 21.42], [-8.56, -1.71, 18.61], [-0.74, 7.52, 27.02], [-1.16, -0.29, 24.29], [-7.73, 3.99, 21.41], [-1.18, -0.34, 18.58], [-1.97, 3.97, 27.02], [-2.39, 6.1, 24.29], [-0.37, 5.4, 21.41], [-2.47, 6.15, 18.58], [-5.66, 3.26, 27.02], [-6.08, 5.39, 24.29], [-4.04, 4.66, 21.41], [-6.1, 5.47, 18.53]], "largest_force_eV_per_A": 0.015}, "run_times": ["structure search with the learned potential PET-MAD and D3 (88 atoms): 72 s on 16 vCPUs (AMD EPYC).", "r²SCAN+rVV10 relaxation of a slab in our DFT code, 2 runs (60 to 88 atoms): 70 to 145 s each on 16 vCPUs (AMD EPYC).", "r²SCAN+rVV10 single point of a slab in our DFT code, 2 runs (60 to 88 atoms): 142 to 150 s each on 16 vCPUs (AMD EPYC, Intel Xeon).", "r²SCAN+rVV10 relaxation of a slab in our DFT code (28 atoms): 257 s on 16 vCPUs (Intel Xeon).", "r²SCAN+rVV10 single point of a slab in our DFT code (28 atoms): 85 s on 16 vCPUs (AMD EPYC)."]}